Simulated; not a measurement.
{"formula": "C16H13NO4", "space_group": "P-1", "property": "relaxed structure and formation energy", "method": {"name": "r²SCAN+rVV10", "program": "dft", "known_error": "On molecular and organic crystals with hydrogen in our tests, none with a Hubbard U, it put 14 formation energies 0.1 eV per atom below their measured enthalpies, and made volumes 5% too small, on average. Its competing phases and elements may have used any of our builds. Put on one zero, their energies agreed within 0.13 meV per atom in nine of ten, but about one magnetic run in fifty ended in another state."}, "notes": ["The hull is built from a list of measured and predicted phases of these elements, in the same method. Most of those were relaxed by a learned potential and then loosely by DFT, which in a few left the potential's cell as it was.", "The formation energy leaves out zero-point energy, which matters with so much hydrogen.", "The cohesive energy is relative to free atoms, and not to free molecules.", "An organic compound can lie far above the hull and still keep, since its bonds change only over high barriers.", "The groups are judged by their atoms' distances, and leave out bonds to metals.", "A label such as C1 counts that element's sites, in the structure's order.", "The formation energy is relative to graphite, H₂ molecules, O₂ molecules and N₂ molecules.", "Our list of phases has no other structure of this formula, so none was compared."], "caution": "Some of these results are doubtful; see the notes after them.", "values": {"formation_energy_eV_per_atom": -0.107, "energy_above_hull_meV_per_atom": 333, "cohesive_energy_eV_per_atom": 5.1, "band_gap_eV": 1.97, "gap_is_direct": false, "least_direct_gap_eV": 2.01, "density_g_per_cm3": 1.52, "volume_Å3_per_atom": 9.13, "magnetic_order": "none", "covalent_groups_of_non_metals_per_formula_unit": {"C16H13NO4": 1}, "dimensions_of_bonding": 0, "is_polar": false, "nearest_neighbours_Å": {"C–H": 1.08, "O–N": 1.22, "C–O": 1.23, "C–C": 1.35}, "neighbours": {"C1, C3, C4, C6, C9, C12, C13, C14, C15 and C16": "1 H at 1.08 to 1.09 Å and 2 C at 1.35 to 1.45 Å (C–C–C 117 to 128°)", "C2 and C11": "3 C at 1.40 to 1.48 Å", "C5 and C7": "1 O at 1.23 to 1.35 Å and 2 C at 1.35 to 1.49 Å", "C8": "3 H at 1.09 Å and 1 O at 1.44 Å", "C10": "2 C at 1.38 and 1.39 Å and 1 N at 1.46 Å", "H1, H2, H3, H4, H5, H6, H7, H8, H9, H10, H11, H12 and H13": "1 C at 1.08 to 1.09 Å", "O1": "2 C at 1.35 and 1.44 Å (117° apart)", "O2": "1 C at 1.23 Å", "O3 and O4": "1 N at 1.22 to 1.23 Å", "N": "2 O at 1.22 and 1.23 Å (124° apart) and 1 C at 1.46 Å"}, "lowest_mixture_of_other_formulas": [{"formula": "C", "share_of_atoms": 0.456}, {"formula": "H2O", "space_group": "R-3", "share_of_atoms": 0.265, "formation_energy_eV_per_atom": -1.067, "structure_is_from": "the Materials Project"}, {"formula": "NH3·H2O", "space_group": "Pbca", "share_of_atoms": 0.206, "formation_energy_eV_per_atom": -0.675}, {"formula": "CH4", "space_group": "I-43m", "share_of_atoms": 0.073, "formation_energy_eV_per_atom": -0.258, "structure_is_from": "the Materials Project"}], "energy_above_that_mixture_meV_per_atom": 333}, "structure": {"cell": {"a": 8.189, "b": 8.58, "c": 9.185, "alpha": 95.38, "beta": 98.32, "gamma": 101.57}, "sites": [["C", "2i", 0.0219, 0.4452, 0.294], ["C", "2i", 0.0245, 0.5996, 0.2529], ["C", "2i", 0.0765, 0.3019, 0.6807], ["C", "2i", 0.1204, 0.3474, 0.2378], ["C", "2i", 0.12, 0.168, 0.7256], ["C", "2i", 0.1311, 0.6532, 0.153], ["C", "2i", 0.1843, 0.059, 0.6223], ["C", "2i", 0.1858, 0.0227, 0.9257], ["C", "2i", 0.2241, 0.3999, 0.1371], ["C", "2i", 0.2263, 0.5526, 0.0978], ["C", "2i", 0.3082, 0.1248, 0.5301], ["C", "2i", 0.3143, 0.032, 0.3981], ["C", "2i", 0.426, 0.2697, 0.5757], ["C", "2i", 0.4331, 0.0852, 0.3108], ["C", "2i", 0.4495, 0.7704, 0.6432], ["C", "2i", 0.4518, 0.6797, 0.5103], ["H", "2i", 0.0598, 0.5995, 0.629], ["H", "2i", 0.1157, 0.23, 0.2735], ["H", "2i", 0.1174, 0.336, 0.579], ["H", "2i", 0.1386, 0.7704, 0.1176], ["H", "2i", 0.1644, 1.0315, 0.0401], ["H", "2i", 0.1546, 0.8979, 0.8761], ["H", "2i", 0.2249, 0.918, 0.3675], ["H", "2i", 0.3037, 0.3276, 0.0925], ["H", "2i", 0.318, 0.0753, 0.9223], ["H", "2i", 0.3589, 0.5688, 0.4732], ["H", "2i", 0.3561, 0.73, 0.7114], ["H", "2i", 0.4239, 0.3409, 0.6792], ["H", "2i", 0.4371, 0.0135, 0.2081], ["O", "2i", 0.0764, 0.1127, 0.8507], ["O", "2i", 0.1278, 0.9142, 0.6148], ["O", "2i", 0.3652, 0.5108, 0.9016], ["O", "2i", 0.3851, 0.7561, -0.0032], ["N", "2i", 0.3333, 0.6104, 0.9915]], "relaxed_in": "r²SCAN+rVV10", "before_relaxation": {"source": "a measured one from the Crystallography Open Database", "space_group": "P-1", "cell": {"a": 8.384, "b": 8.783, "c": 9.492, "alpha": 95.01, "beta": 97.17, "gamma": 101.5}, "sites": [["C", "2i", 0.0172, 0.4559, 0.2936], ["C", "2i", 0.0213, 0.6056, 0.2541], ["C", "2i", 0.0764, 0.2949, 0.6803], ["C", "2i", 0.1112, 0.3592, 0.2387], ["C", "2i", 0.1188, 0.1657, 0.7216], ["C", "2i", 0.1259, 0.6569, 0.1558], ["C", "2i", 0.1846, 0.0595, 0.6221], ["C", "2i", 0.1879, 0.0321, 0.92], ["C", "2i", 0.2132, 0.4096, 0.1405], ["C", "2i", 0.2172, 0.5576, 0.1023], ["C", "2i", 0.3086, 0.1273, 0.5324], ["C", "2i", 0.3136, 0.0437, 0.4028], ["C", "2i", 0.4243, 0.2646, 0.5795], ["C", "2i", 0.4302, 0.0997, 0.3184], ["C", "2i", 0.4553, 0.7639, 0.6345], ["C", "2i", 0.4565, 0.6824, 0.504], ["H", "2i", 0.051, 0.5801, 0.6409], ["H", "2i", 0.106, 0.2601, 0.2676], ["H", "2i", 0.1145, 0.3266, 0.5974], ["H", "2i", 0.1334, 0.7564, 0.1271], ["H", "2i", 0.1453, 0.9968, 0.0035], ["H", "2i", 0.2025, 0.944, 0.8594], ["H", "2i", 0.2384, 0.9499, 0.3725], ["H", "2i", 0.2766, 0.3457, 0.1017], ["H", "2i", 0.2918, 0.1039, 0.948], ["H", "2i", 0.3772, 0.5917, 0.4719], ["H", "2i", 0.3766, 0.7265, 0.6912], ["H", "2i", 0.4219, 0.3208, 0.6667], ["H", "2i", 0.4314, 0.0454, 0.2301], ["O", "2i", 0.0745, 0.1089, 0.8438], ["O", "2i", 0.1322, 0.9192, 0.6139], ["O", "2i", 0.358, 0.5158, 0.9126], ["O", "2i", 0.3742, 0.7545, 0], ["N", "2i", 0.3244, 0.6135, 0.9972]]}}, "measured": ["Measured at 293 K: a = 8.384 Å, b = 8.783 Å, c = 9.492 Å, α = 95.01°, β = 97.17° and γ = 101.50° (Bolte et al., Acta Crystallographica C, 1996; COD 2005641). The relaxed volume is 8.1% smaller. In the measured cell, the relaxed fractional coordinates put every atom but H within 0.15 Å of its measured place, and every H within 0.56 Å. A measured place of H is often rough, above all where it was found with X-rays, which hardly see H and put it too near the atom that it is bonded to."], "notes_on_the_results": {"notes": ["DFT reaches this structure both by itself and after a learned potential has taken the relaxation's first steps. No distortion of lower symmetry was looked for, except any that an order of spins or orbitals brings, so the crystal may be unstable against one.", "Its volume ends 8% smaller than in the measured structure from which it began. The calculation leaves out thermal and zero-point expansion.", "The strongest bonds, judged by their lengths, form separate C₁₆H₁₃O₄N groups, and the shortest contact between those is H–H at 2.39 Å. Between atoms other than H it is O–O at 2.69 Å.", "No moments survive from a start with parallel spins.", "The band gap is indirect, from the zone-boundary point k = (0, 0.5, −0.5) to the zone-boundary point k = (0, 0.5, 0). The least direct gap lies at the zone-boundary point k = (0, 0.5, −0.5). Here k is in the reciprocal axes of the conventional cell.", "In our tests on crystals of molecules, so narrow a gap in r²SCAN+rVV10 was typically 25 to 40% narrower than HSE06's, which may itself be too narrow."]}, "run_times": {"relaxation_and_ground_state": ["The learned potential PET-MAD, first guess at the structure, which DFT may not use (68 atoms): 79 s on 4 vCPUs (AMD EPYC).", "r²SCAN+rVV10 single point, 2 runs (68 atoms, 18 k-points, spin-polarised): 25 to 26 s each on 16 vCPUs (Intel Xeon).", "r²SCAN+rVV10 relaxation, 4 runs (68 atoms): from 13 s (18 k-points, 2 steps) to 52 s (18 k-points, 13 steps) on 16 vCPUs, summing to 1.7 min.", "r²SCAN+rVV10 single point with band energies, 2 runs (68 atoms, 18 k-points): 10 s (bands at 22 k-points) and 44 s (bands at 78 k-points) on 16 vCPUs.", "Together these used 61 vCPU-minutes."]}}